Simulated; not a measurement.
{"series": "CHCHC* → C2H2* + C*, on the clean faces of conductors", "what_changes": "the face", "about": "These values are gathered from the members' own records, and the series may have further members that aren't given here. A pair of members is compared in the methods that have both. The methods disagree on it if two put it in opposite orders, each by more than any stated margin, and it's otherwise too close to tell if one is within that margin. Signs are counted likewise. A percentage is null where the mean size is within the margin. Agreement between methods doesn't show that they're right.", "quantities": [{"quantity": "the reaction's energy, in eV", "methods_and_checks": ["Plane-wave PAW DFT. rev-vdW-DF2 made the structures and vibrations, from starts that learned potentials proposed, and r²SCAN+rVV10, optB88-vdW and RPBE are single points on those structures. optB88-vdW is close kin to rev-vdW-DF2, so their agreement shows little, and RPBE has no dispersion, so it binds large fragments too weakly. A star marks what is adsorbed. Each fragment is alone in its cell on a clean face, where a film that grows is crowded and rough. Energies are electronic, with no zero-point energy unless they say so. Against 9 binding energies of H, O and small molecules on Ru, Rh and Ir, derived from measurements, the mean absolute error was 0.33 eV (29% of the mean size) in rev-vdW-DF2, 0.49 (43%) in r²SCAN+rVV10, 0.33 (29%) in optB88-vdW and 0.29 (25%) in RPBE. In rev-vdW-DF2, all of them were too strong. RPBE's error is mostly that of NH₃ and two alkanes, which it binds too weakly or not at all. In rev-vdW-DF2, 7 differences between them of over 0.2 eV (0.61 on average) were 25% off, and 100% had the right sign. So rev-vdW-DF2 missed our pass mark (0.2 eV and 25%, with differences under 50% off and 85% right in sign). Trends between faces are barely tested. No measured case had a halogen, a precursor or a large ligand, or was on Mo or a compound."], "members": [{"member": "C54-TiSi₂(111)", "note": "C* moves an atom of the slab by 1.31 Å, so it doesn't simply lie on the face as that was cut.", "rev-vdW-DF2": -0.04, "r²SCAN+rVV10": -0.03, "optB88-vdW": -0.13, "RPBE": -0.13}, {"member": "NiAl(100)", "rev-vdW-DF2": -0.84, "r²SCAN+rVV10": -0.87, "optB88-vdW": -0.9, "RPBE": -0.83}, {"member": "NiSi(010)", "rev-vdW-DF2": 0.48, "r²SCAN+rVV10": 0.36, "optB88-vdW": 0.47, "RPBE": 0.46}, {"member": "NiSi(111)", "note": "C* moves distant atoms of the slab by up to 0.46 Å, so its energy may include a change of the face itself.", "rev-vdW-DF2": 0.27, "r²SCAN+rVV10": 0.05, "optB88-vdW": 0.31, "RPBE": 0.24}, {"member": "Pt(111)", "rev-vdW-DF2": -0.11, "r²SCAN+rVV10": -0.22, "optB88-vdW": -0.08, "RPBE": -0.05}, {"member": "Rh(100)", "rev-vdW-DF2": -1.18, "r²SCAN+rVV10": -1.29, "optB88-vdW": -1.09, "RPBE": -1.07}, {"member": "hexagonal MoSi₂(10-11)", "rev-vdW-DF2": 0.2, "r²SCAN+rVV10": 0.08, "optB88-vdW": 0.22, "RPBE": 0.15}, {"member": "β-Mo₂N(001)", "rev-vdW-DF2": -1.06, "r²SCAN+rVV10": -1.07, "optB88-vdW": -0.98, "RPBE": -0.77}, {"member": "θ-CuAl₂(001)", "rev-vdW-DF2": 0.53, "r²SCAN+rVV10": 0.41, "optB88-vdW": 0.52, "RPBE": 0.52}], "agreement": {"margin": 0.05, "all methods but RPBE": {"on_each_member's_sign": {"agree": 7, "disagree": 0, "too_close_to_tell": 2}, "on_each_pair's_order": {"agree": 33, "disagree": 0, "too_close_to_tell": 3}}, "all methods": {"on_each_member's_sign": {"agree": 6, "disagree": 0, "too_close_to_tell": 3}, "on_each_pair's_order": {"agree": 32, "disagree": 2, "too_close_to_tell": 2}}, "r²SCAN+rVV10 against rev-vdW-DF2": {"on_each_member's_sign": {"agree": 7, "disagree": 0, "too_close_to_tell": 2}, "on_each_pair's_order": {"agree": 34, "disagree": 0, "too_close_to_tell": 2}, "mean_difference": -0.0922, "mean_absolute_difference_as_percent_of_the_mean_size": 18.0, "mean_absolute_difference_in_changes_between_members_as_percent_of_their_mean_size": 10.3}, "optB88-vdW against rev-vdW-DF2": {"on_each_member's_sign": {"agree": 8, "disagree": 0, "too_close_to_tell": 1}, "on_each_pair's_order": {"agree": 34, "disagree": 0, "too_close_to_tell": 2}, "mean_difference": 0.01, "mean_absolute_difference_as_percent_of_the_mean_size": 9.1, "mean_absolute_difference_in_changes_between_members_as_percent_of_their_mean_size": 9.1}, "RPBE against rev-vdW-DF2": {"on_each_member's_sign": {"agree": 7, "disagree": 0, "too_close_to_tell": 2}, "on_each_pair's_order": {"agree": 33, "disagree": 2, "too_close_to_tell": 1}, "mean_difference": 0.03, "mean_absolute_difference_as_percent_of_the_mean_size": 14.2, "mean_absolute_difference_in_changes_between_members_as_percent_of_their_mean_size": 15.8}}}, {"quantity": "the barrier, as the rise from the reactants to the highest of them, the top and the products, in eV", "methods_and_checks": ["Plane-wave PAW DFT. rev-vdW-DF2 made the structures and vibrations, from starts that learned potentials proposed, and r²SCAN+rVV10, optB88-vdW and RPBE are single points on those structures. optB88-vdW is close kin to rev-vdW-DF2, so their agreement shows little, and RPBE has no dispersion, so it binds large fragments too weakly. A star marks what is adsorbed. Each fragment is alone in its cell on a clean face, where a film that grows is crowded and rough. Energies are electronic, with no zero-point energy unless they say so. Against 15 barriers of small molecules on Ru, Rh, Ir and NiAl, derived from measurements (three are those of functionals that match molecular beams, one of them RPBE), the mean absolute error was 0.41 eV (46% of the mean size) in rev-vdW-DF2, 0.50 (55%) in r²SCAN+rVV10, 0.35 (39%) in optB88-vdW and 0.16 (18%) in RPBE. On average rev-vdW-DF2 put the 7 from the gas 0.56 eV (77%) too low, the 5 splittings on the surface 0.29 eV (31%) too low and the 3 recombinations 0.28 eV (22%) too high. In rev-vdW-DF2, 29 differences between them of over 0.2 eV (0.87 on average) were 58% off, and 86% had the right sign. So rev-vdW-DF2 missed our pass mark (0.2 eV and 25%, with differences under 50% off and 85% right in sign). RPBE met it. Trends between faces are barely tested. No measured case had a halogen, a precursor or a large ligand, or was on Mo or a silicide."], "members": [{"member": "C54-TiSi₂(111)", "note": "C* moves an atom of the slab by 1.31 Å, so it doesn't simply lie on the face as that was cut. On a rigid slab the saddle has no imaginary mode, so its lowest one is left out of the rates.", "rev-vdW-DF2": 1.21, "r²SCAN+rVV10": 1.25, "optB88-vdW": 1.17, "RPBE": 1.23}, {"member": "NiAl(100)", "rev-vdW-DF2": 0.97, "r²SCAN+rVV10": 0.99, "optB88-vdW": 0.96, "RPBE": 1.02}, {"member": "NiSi(010)", "rev-vdW-DF2": 1.31, "r²SCAN+rVV10": 1.36, "optB88-vdW": 1.33, "RPBE": 1.32}, {"member": "NiSi(111)", "note": "C* moves distant atoms of the slab by up to 0.46 Å, so its energy may include a change of the face itself. The top moves an atom of the slab by 0.95 Å, so it doesn't simply lie on the face as that was cut. ", "rev-vdW-DF2": 1.79, "r²SCAN+rVV10": 1.86, "optB88-vdW": 1.81, "RPBE": 1.8}, {"member": "Pt(111)", "rev-vdW-DF2": 1.31, "r²SCAN+rVV10": 1.37, "optB88-vdW": 1.28, "RPBE": 1.3}, {"member": "Rh(100)", "rev-vdW-DF2": 0.28, "r²SCAN+rVV10": 0.26, "optB88-vdW": 0.41, "RPBE": 0.4}, {"member": "hexagonal MoSi₂(10-11)", "note": "On a rigid slab the saddle has no imaginary mode, so its lowest one is left out of the rates. ", "rev-vdW-DF2": 1.75, "r²SCAN+rVV10": 1.88, "optB88-vdW": 1.69, "RPBE": 1.81}, {"member": "β-Mo₂N(001)", "note": "The top moves an atom of the slab by 1.48 Å, so it doesn't simply lie on the face as that was cut.", "rev-vdW-DF2": 0.61, "r²SCAN+rVV10": 0.53, "optB88-vdW": 0.75, "RPBE": 0.68}, {"member": "θ-CuAl₂(001)", "rev-vdW-DF2": 1.13, "r²SCAN+rVV10": 1.04, "optB88-vdW": 1.17, "RPBE": 1.24}], "agreement": {"margin": 0.05, "all methods but RPBE": {"on_each_member's_sign": {"agree": 9, "disagree": 0}, "on_each_pair's_order": {"agree": 32, "disagree": 0, "too_close_to_tell": 4}}, "all methods": {"on_each_member's_sign": {"agree": 9, "disagree": 0}, "on_each_pair's_order": {"agree": 32, "disagree": 0, "too_close_to_tell": 4}}, "r²SCAN+rVV10 against rev-vdW-DF2": {"on_each_member's_sign": {"agree": 9, "disagree": 0}, "on_each_pair's_order": {"agree": 33, "disagree": 0, "too_close_to_tell": 3}, "mean_difference": 0.02, "mean_absolute_difference_as_percent_of_the_mean_size": 5.4, "mean_absolute_difference_in_changes_between_members_as_percent_of_their_mean_size": 14.7}, "optB88-vdW against rev-vdW-DF2": {"on_each_member's_sign": {"agree": 9, "disagree": 0}, "on_each_pair's_order": {"agree": 33, "disagree": 0, "too_close_to_tell": 3}, "mean_difference": 0.0233, "mean_absolute_difference_as_percent_of_the_mean_size": 4.7, "mean_absolute_difference_in_changes_between_members_as_percent_of_their_mean_size": 14.3}, "RPBE against rev-vdW-DF2": {"on_each_member's_sign": {"agree": 9, "disagree": 0}, "on_each_pair's_order": {"agree": 33, "disagree": 0, "too_close_to_tell": 3}, "mean_difference": 0.0489, "mean_absolute_difference_as_percent_of_the_mean_size": 4.4, "mean_absolute_difference_in_changes_between_members_as_percent_of_their_mean_size": 9.5}}}]}